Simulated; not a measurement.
{"formula": "CdZnTe2", "space_group": "I-42d", "property": "point defect", "of": {"defect": "Zn on Cd's site"}, "method": {"name": "r²SCAN+rVV10 supercell at one k-point, searched from several starting structures in PBEsol, corrected for its size, and set against HSE06's band edges", "program": "VASP 6.6.1, with our DFT code for the band edges and the permittivity, and pydefect 0.10.1 for the correction", "known_error": "This sort of defect wasn't checked systematically, but donors' levels deeper than 0.1 eV were 0.4 eV from measured ones on average, and anion vacancies' 0.6 eV; formation energies were 0.5 eV off for Schottky and Frenkel pairs, nearly all in halides, and a like calculation of neutral oxygen vacancies was 0.8 eV off."}, "notes": ["Charges from +2 to −2 were calculated, in a supercell of 48 atoms whose images lie 11.8 Å apart. There, at one mean-value k-point, away from Γ, VASP relaxed 13 defect structures with PBEsol, and then, with r²SCAN+rVV10, the best at each charge that the defect held. A relaxation stops, often at its first step in the second functional, once it is predicted to gain under 4 meV more in the first or 8 meV in the second, and that gain is counted. One that runs out of steps may have up to 50 meV left. The size correction (after Kumagai and Oba) uses a static permittivity of 10.4 to 10.6 by axis.", "An electron that might trap itself beside it wasn't sought. Only the nearest neighbours are listed, so longer bonds may be left out.", "The remaining notes are on the crystal's structure and ground state.", "Only estimates put some other structures of this formula higher, so one may still be lower. They rest partly on a stored DFT result in VASP's r²SCAN+rVV10, shifted by a fit to the scale of our DFT code's r²SCAN+rVV10, and partly on a structure that a learned potential relaxed, and DFT didn't.", "The gap in r²SCAN+rVV10 is typically 20 to 30% too narrow, by our tests.", "With spin–orbit coupling a gap in r²SCAN+rVV10 is usually too narrow, so it needn't be nearer the real one than the gap without."], "values": {"host_band_gap_eV": 1.88, "stable_charges": [0], "transition_levels": [], "formation_energy_with_fermi_level_at_valence_band_top_eV": {"0": 0.06}, "formation_energy_with_fermi_level_in_mid_gap_eV": 0.06, "growth_for_these_energies": {"favours_the_defect": "most", "chemical_potentials_from_elements_at_0_K_eV": {"Zn": -0.04, "Cd": 0.0}, "in_equilibrium_with": ["solid ZnTe from the Materials Project"]}}, "structure": {"cell": {"a": 6.321, "c": 12.476}, "sites": [["Cd", "4a", 0, 0, 0], ["Zn", "4b", 0, 0, 0.5], ["Te", "8d", 0.2745, 0.25, 0.125]], "relaxed_in": "r²SCAN+rVV10", "starting_structure": "a calculated one from the Materials Project"}, "ground_state": {"method": "r²SCAN+rVV10", "program": "our DFT code", "energy_above_hull_meV_per_atom": 4, "magnetic_order": "none"}, "notes_on_the_results": {"notes": ["Aligned by the mean electrostatic potential, HSE06's valence-band top lies 0.24 eV below r²SCAN+rVV10's, and its conduction-band bottom 0.20 eV above r²SCAN+rVV10's, whose gap is 1.44 eV with the supercell's settings. These values leave out spin–orbit coupling, which narrows the ground state's gap by 0.26 eV. Unless it is said below, a deep level stays put while those edges move, so its depth changes by that edge's shift.", "The defect is neutral at every Fermi level, with no level in the gap.", "At a charge of 0, it has 4 Te at 2.68 Å, where Cd had 4 Te at 2.82 Å.", "These energies put the crystal 4 meV per atom above its competing phases of other formulas, which is within the functional's error, so it is taken as level with them, which narrows the chemical potentials' range or fixes them."]}, "run_times": {"this_property": ["Our DFT code, r²SCAN single point, 2 runs (8 atoms): 7 s (36 k-points) and 10 s (147 k-points) on 4 vCPUs (AMD EPYC).", "Our DFT code, r²SCAN single point with band energies, 3 runs (8 atoms): from 8 s (36 k-points, bands at 3 k-points) to 14 s (36 k-points, bands at 39 k-points) on 4 vCPUs, summing to 34 s.", "Our DFT code, HSE06 single point (8 atoms, 75 k-points): 38 s on 16 vCPUs (AMD EPYC).", "Our DFT code, r²SCAN DFPT Γ-point phonons, permittivity and Born charges with their ground state (8 atoms, 5×5×5 k-mesh, 7×7×7 k-mesh for the density and further k-points of its own for the field's response): 1.8 min on 16 vCPUs (AMD EPYC).", "pydefect, finite-size charge corrections, 12 runs: 2 to 3 s each on 4 vCPUs (Intel Xeon), summing to 28 s.", "Its runs, timed or not, include those on the perfect crystal, and any on an element, but not those behind its hull of competing phases."]}}